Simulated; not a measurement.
{"material": "amorphous SiO₂/largely crystalline HfO₂ with an oxide layer of 75% La and 25% Sn", "family": "dipole layers between amorphous silica and largely crystalline hafnia", "design": {"dopant": "Sn", "codopant": "La", "share": 75}, "added_cations_1e14_per_cm2": {"La": 5.44, "Sn": 1.81}, "method": "Learned potentials made this structure. NEP89 quenched the two films, and PET-MAD relaxed them, and then, with every mass set to 25 u, melted the middle of the stack at 5000 K, held it at 3200 K for 4.5 ps, cooled it to 1400 K in 9 ps and then to 100 K, and relaxed it. r²SCAN at 500 eV (PAW, Γ point, dipole correction) then relaxed it for up to 12 steps, towards 0.12 eV/Å. Atoms tagged 0 stayed where the potentials put them, and those tagged 2 moved as one body. The undoped stacks' and crystalline oxides' values were calculated beforehand in the DFT code, with the same PAW files. A threshold shift is the vacuum step of a blank, which is the same stack with a layer of HfO₂, less this stack's.", "check_against_measurements": "This method missed its check: for six elements, differences between mean shifts were 0.32 V off, where 0.25 was allowed and predicting no change gives 0.44. That supports a large change's direction, and not its size. The other quantities are unchecked. No measured shift was compared for Sn.", "limits": "There is no silicon channel, gate metal or fixed charge, and the layer was put at the interface by hand. The potentials have no explicit long-range electrostatics. PET-MAD's energies favour large dipoles more than r²SCAN's do, so it probably exaggerates differences between layers. The slab's free faces can set its gap. The melt's height is fixed by an assumed volume for each oxide, which the added thickness mostly repeats.", "note": "This is one small glass. Its step scatters from glass to glass by 0.6 to 1.2 V, depending on the layer, so only the mean of many is a prediction. A state's shares are as the DFT code divides it among the atoms, and another division would give other shares.", "zero_of_the_shifts": "The blank only adds HfO₂ to HfO₂, which should shift nothing, yet its vacuum step lies 0.26 ± 0.05 V from that of the stack with no layer, for an unknown cause. So the zero of these shifts is unsure by about that much, and those from the blank were mostly more negative than the measured ones.", "threshold_shift_of_all_cells_V": {"mean": -0.511, "standard_error": 0.065, "cells": 123, "mean_from_the_stack_with_no_layer": -0.237}, "r2SCAN": {"vacuum_step_hafnia_less_silica_eV": -1.104, "slab_gap_eV": 4.06, "highest_filled_state_shares": {"O": 0.94, "Si": 0.0, "Hf": 0.04, "Sn": 0.0, "La": 0.02}, "lowest_empty_state_shares": {"O": 0.62, "Si": 0.08, "Hf": 0.01, "Sn": 0.21, "La": 0.08}, "threshold_shift_V": 0.337, "largest_force_left_eV_per_angstrom": 0.209, "dopants": {"La": {"effective_coordination_number": 5.03, "oxygen_bond_angstrom": 2.411, "share_of_its_oxygens_on_Si": 0.55, "share_of_its_oxygens_on_Hf": 0.4}, "Sn": {"effective_coordination_number": 5.15, "oxygen_bond_angstrom": 2.029, "share_of_its_oxygens_on_Si": 0.5, "share_of_its_oxygens_on_Hf": 0.3}}, "Si_O_Si_bridges": 41, "oxygens_on_one_Si": 14, "O_O_bonds": 0}, "structure_from_the_learned_potentials": {"cell_angstrom": [10.5, 10.5, 30.0], "elements": "O Si Si O O Si Si O O Si O O O O O O Si Si O O O O O Si O O O O O Si O O Si Si Si O O O O O Si O Si O O Si O Si O O O O O O Si Si Si O Si O Si O O O O O Si Si Si O O O O O Hf O O O O O Hf O Hf O Hf O O O O Hf O O O O O Hf O Hf Hf O Hf O O Hf Hf O O O O Hf O O Hf O O Hf Hf O Hf Hf O Hf Hf O O O Hf O O O O Hf O Hf O O Hf Hf O O O O O O Sn O O Sn La La O La La O O O La O La O O O O O O", "tags": "100010010110110111110011000011111010011100101100100110011100101100100111222212212121221211222221122221211212112212211212111111212112211222111111111111111111111111111", "positions_angstrom": [[0.624, 5.045, 9.586], [0.858, 0.258, 6.83], [0.683, 7.931, 6.482], [0.767, 7.976, 8.112], [3.679, 9.088, 12.268], [5.648, 7.048, 6.737], [1.409, 3.101, 6.895], [3.886, 5.222, 12.253], [6.904, 7.275, 5.684], [8.914, 1.639, 12.346], [8.178, 8.18, 11.885], [8.52, 2.298, 8.357], [10.488, 1.802, 12.847], [6.409, 1.561, 10.006], [2.857, 6.079, 8.202], [8.122, 1.947, 13.742], [5.712, 9.607, 15.952], [1.586, 1.672, 12.592], [5.259, 6.547, 14.109], [9.882, 9.452, 9.865], [10.346, 3.455, 6.637], [1.143, 9.414, 5.948], [8.618, 0.143, 11.778], [8.514, 9.372, 10.749], [4.306, 6.373, 6.081], [8.108, 4.556, 7.136], [7.948, 8.412, 7.769], [8.141, 2.042, 5.884], [1.819, 0.507, 11.523], [7.629, 2.58, 9.709], [4.704, 2.724, 11.734], [0.329, 8.154, 13.83], [3.881, 5.733, 13.808], [8.178, 8.204, 6.148], [2.976, 9.925, 11.111], [1.36, 10.481, 8.353], [1.685, 6.778, 5.954], [2.705, 6.875, 13.949], [7.055, 9.365, 9.854], [2.489, 1.252, 13.894], [8.206, 0.493, 6.438], [6.148, 6.028, 7.885], [5.291, 1.27, 11.134], [6.993, 0.261, 7.533], [6.811, 8.742, 15.075], [3.063, 0.259, 15.077], [1.627, 2.932, 8.482], [8.802, 3.104, 6.961], [8.553, 2.592, 11.057], [5.395, 8.51, 7.466], [6.852, 3.969, 9.387], [4.152, 0.36, 10.412], [3.765, 4.343, 14.634], [9.749, 0.4, 6.952], [2.838, 5.842, 6.608], [2.074, 4.61, 9.037], [9.878, 5.808, 10.336], [4.593, 10.122, 14.799], [6.639, 9.308, 8.201], [1.596, 1.596, 6.262], [1.699, 7.912, 14.696], [2.412, 4.269, 6.322], [6.535, 0.491, 16.255], [2.166, 8.908, 10.158], [9.667, 7.594, 5.959], [8.064, 9.692, 5.443], [3.494, 3.822, 11.563], [0.899, 9.18, 9.203], [7.376, 5.182, 8.453], [8.587, 5.918, 9.306], [8.817, 5.33, 17.42], [3.262, 4.224, 10.03], [4.573, 6.554, 22.746], [4.243, 8.304, 24.556], [3.094, 10.054, 24.131], [7.052, 4.804, 24.51], [0.487, 6.524, 18.905], [9.496, 8.307, 24.554], [7.094, 10.057, 22.551], [5.858, 0.594, 12.482], [0.43, 1.304, 23.024], [6.839, 3.813, 15.494], [5.687, 4.803, 23.032], [0.658, 4.754, 20.854], [3.097, 3.054, 24.128], [1.799, 4.809, 24.507], [3.454, 3.005, 18.817], [7.1, 6.548, 22.549], [8.485, 1.269, 20.569], [7.379, 10.045, 20.381], [4.57, 3.054, 22.737], [4.569, 10.057, 22.746], [9.821, 6.558, 22.741], [1.798, 1.304, 24.497], [9.495, 4.809, 24.557], [2.119, 10.082, 20.425], [0.689, 8.311, 20.85], [8.35, 6.554, 24.134], [5.685, 1.306, 23.035], [9.493, 1.3, 24.552], [8.348, 3.055, 24.139], [5.992, 10.154, 19.011], [1.845, 3.058, 22.544], [2.071, 3.056, 20.427], [4.657, 4.814, 19.155], [7.1, 3.055, 22.552], [3.257, 1.338, 20.741], [9.821, 3.058, 22.748], [9.811, 1.328, 16.894], [9.938, 1.305, 19.034], [9.815, 10.054, 22.736], [7.054, 8.304, 24.502], [9.964, 4.666, 19.098], [1.845, 10.051, 22.543], [1.849, 6.554, 22.544], [7.357, 3.037, 20.388], [7.178, 6.542, 20.479], [4.239, 1.309, 24.556], [4.649, 8.388, 19.103], [3.097, 6.553, 24.132], [3.164, 4.81, 20.602], [4.696, 1.313, 19.316], [2.064, 6.587, 20.389], [9.35, 5.193, 11.783], [0.758, 10.064, 18.889], [9.424, 8.043, 17.137], [0.436, 4.808, 23.029], [0.488, 4.48, 16.11], [1.802, 8.306, 24.501], [3.506, 6.632, 18.916], [5.1, 8.574, 17.029], [8.348, 10.054, 24.133], [7.051, 1.308, 24.511], [10.054, 8.438, 19.071], [5.93, 8.282, 20.839], [4.241, 4.8, 24.551], [0.434, 8.308, 23.026], [5.683, 8.305, 23.032], [8.955, 6.245, 14.588], [8.454, 4.947, 20.396], [8.741, 2.998, 18.798], [0.793, 3.089, 18.799], [6.106, 6.505, 18.795], [0.694, 1.342, 20.805], [10.125, 6.337, 16.247], [8.459, 8.134, 20.284], [5.977, 1.322, 20.924], [9.61, 6.953, 12.763], [2.648, 3.617, 16.554], [5.76, 2.206, 14.411], [3.519, 10.123, 18.894], [6.317, 6.005, 16.227], [5.765, 8.654, 12.875], [5.946, 4.826, 20.891], [2.142, 3.129, 12.145], [0.014, 7.183, 10.932], [9.013, 3.242, 15.83], [4.578, 4.86, 17.161], [8.766, 9.994, 16.136], [3.328, 1.323, 16.252], [2.154, 9.432, 15.116], [8.725, 10.094, 18.691], [1.381, 7.199, 16.112], [5.95, 3.026, 18.992], [3.195, 8.342, 20.65]]}, "structure_after_r2SCAN": {"cell_angstrom": [10.5, 10.5, 30.0], "elements": "O Si Si O O Si Si O O Si O O O O O O Si Si O O O O O Si O O O O O Si O O Si Si Si O O O O O Si O Si O O Si O Si O O O O O O Si Si Si O Si O Si O O O O O Si Si Si O O O O O Hf O O O O O Hf O Hf O Hf O O O O Hf O O O O O Hf O Hf Hf O Hf O O Hf Hf O O O O Hf O O Hf O O Hf Hf O Hf Hf O Hf Hf O O O Hf O O O O Hf O Hf O O Hf Hf O O O O O O Sn O O Sn La La O La La O O O La O La O O O O O O", "tags": "100010010110110111110011000011111010011100101100100110011100101100100111222212212121221211222221122221211212112212211212111111212112211222111111111111111111111111111", "positions_angstrom": [[0.649, 5.041, 9.498], [0.858, 0.258, 6.83], [0.683, 7.931, 6.482], [0.767, 7.976, 8.112], [3.737, 9.006, 12.185], [5.648, 7.048, 6.737], [1.409, 3.101, 6.895], [3.642, 5.405, 11.978], [6.904, 7.275, 5.684], [8.861, 1.646, 12.286], [8.234, 8.177, 11.753], [8.52, 2.298, 8.357], [10.414, 1.916, 12.776], [6.319, 1.578, 9.894], [2.857, 6.079, 8.202], [8.067, 1.899, 13.681], [5.542, 9.83, 15.656], [1.523, 1.781, 12.651], [5.27, 6.604, 13.729], [9.868, 9.522, 9.787], [10.346, 3.455, 6.637], [1.143, 9.414, 5.948], [8.628, 0.133, 11.75], [8.53, 9.396, 10.677], [4.306, 6.373, 6.081], [8.108, 4.556, 7.136], [7.948, 8.412, 7.769], [8.141, 2.042, 5.884], [1.856, 0.446, 11.843], [7.578, 2.565, 9.666], [4.689, 2.82, 11.69], [0.466, 8.28, 13.558], [3.858, 5.838, 13.542], [8.178, 8.204, 6.148], [2.956, 9.943, 11.174], [1.36, 10.481, 8.353], [1.685, 6.778, 5.954], [2.717, 6.92, 14.012], [7.026, 9.383, 9.843], [2.236, 1.644, 14.146], [8.206, 0.493, 6.438], [6.148, 6.028, 7.885], [5.224, 1.346, 11.06], [6.993, 0.261, 7.533], [6.619, 8.921, 14.803], [2.975, 0.493, 15.119], [1.627, 2.932, 8.482], [8.802, 3.104, 6.961], [8.462, 2.593, 11.03], [5.395, 8.51, 7.466], [6.852, 3.969, 9.387], [4.024, 0.458, 10.417], [3.817, 4.347, 14.21], [9.749, 0.4, 6.952], [2.838, 5.842, 6.608], [2.1, 4.598, 8.981], [9.925, 5.816, 10.244], [4.449, 10.493, 14.564], [6.639, 9.308, 8.201], [1.596, 1.596, 6.262], [1.718, 8.09, 14.588], [2.412, 4.269, 6.322], [6.419, 0.674, 15.963], [2.122, 8.973, 10.205], [9.667, 7.594, 5.959], [8.064, 9.692, 5.443], [3.448, 3.886, 11.463], [0.899, 9.18, 9.203], [7.376, 5.182, 8.453], [8.591, 5.918, 9.278], [8.515, 5.605, 17.003], [3.326, 4.133, 9.888], [4.051, 6.838, 22.283], [3.721, 8.588, 24.094], [2.573, 10.338, 23.668], [6.53, 5.088, 24.047], [-0.001, 6.794, 18.431], [8.974, 8.591, 24.091], [6.573, 10.342, 22.088], [5.852, 0.668, 12.361], [-0.091, 1.589, 22.561], [6.727, 4.075, 15.147], [5.166, 5.088, 22.569], [0.17, 5.07, 20.427], [2.576, 3.338, 23.665], [1.278, 5.094, 24.044], [2.946, 3.38, 18.354], [6.579, 6.832, 22.086], [7.965, 1.559, 20.153], [6.851, 10.357, 19.914], [4.049, 3.338, 22.274], [4.047, 10.341, 22.283], [9.3, 6.842, 22.278], [1.276, 1.589, 24.034], [8.973, 5.094, 24.094], [1.63, 10.341, 19.973], [0.186, 8.586, 20.392], [7.829, 6.839, 23.671], [5.164, 1.591, 22.572], [8.971, 1.584, 24.089], [7.827, 3.34, 23.676], [5.485, 10.44, 18.529], [1.323, 3.342, 22.081], [1.588, 3.346, 19.979], [4.177, 5.106, 18.72], [6.579, 3.339, 22.089], [2.747, 1.617, 20.165], [9.299, 3.343, 22.285], [9.513, 1.659, 16.515], [9.451, 1.603, 18.643], [9.293, 10.339, 22.273], [6.532, 8.588, 24.039], [9.456, 4.921, 18.744], [1.323, 10.336, 22.08], [1.328, 6.838, 22.081], [6.802, 3.288, 19.924], [6.705, 6.827, 20.053], [3.718, 1.593, 24.093], [4.167, 8.636, 18.666], [2.575, 6.838, 23.669], [2.674, 5.1, 20.185], [4.149, 1.566, 18.692], [1.582, 6.861, 19.943], [9.485, 5.217, 11.716], [0.281, 10.362, 18.448], [9.11, 8.372, 16.697], [-0.086, 5.093, 22.566], [0.372, 4.832, 15.77], [1.28, 8.591, 24.038], [3.038, 6.891, 18.477], [4.783, 8.799, 16.627], [7.827, 10.338, 23.67], [6.53, 1.593, 24.048], [9.55, 8.769, 18.655], [5.419, 8.56, 20.381], [3.72, 5.084, 24.088], [-0.087, 8.592, 22.563], [5.162, 8.59, 22.569], [8.922, 6.477, 14.367], [7.939, 5.223, 19.998], [8.236, 3.282, 18.391], [0.276, 3.369, 18.413], [5.671, 6.757, 18.361], [0.194, 1.619, 20.381], [10.006, 6.657, 16.095], [7.944, 8.414, 19.83], [5.437, 1.602, 20.418], [9.713, 7.027, 12.619], [2.436, 3.834, 16.063], [5.63, 2.391, 14.221], [3.008, 10.296, 18.449], [6.181, 6.238, 15.962], [5.867, 8.677, 12.592], [5.431, 5.093, 20.43], [2.102, 3.156, 12.021], [0.043, 7.229, 10.759], [8.911, 3.605, 15.386], [4.228, 5.164, 16.709], [8.606, 10.348, 15.596], [3.366, 1.45, 16.377], [2.122, 9.641, 14.981], [8.26, 10.393, 18.284], [1.246, 7.536, 16.019], [5.445, 3.283, 18.481], [2.697, 8.589, 20.233]]}, "run_times": ["melt and quench of 2 cells with the learned potential PET-MAD, 64 runs (165 atoms): 2,073 to 5,273 s each on 4 vCPUs (AMD EPYC, Intel Xeon).", "r²SCAN relaxation, 128 runs (165 atoms): 131 to 2,076 s each on 16 vCPUs (AMD EPYC, Intel Xeon).", "HSE06 single point, 4 runs (165 atoms): 405 to 463 s each on 16 vCPUs (AMD EPYC)."]}